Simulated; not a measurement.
{"fragment": "HCHO", "formula": "CH2O", "covered_by": "cod*, 2 in the cell, or 1.3 a nm²", "abbreviations": {"cod": "1,5-cyclooctadiene, C8H12"}, "face": "Ru(0001)", "about": "Part of a network of reactions for the thermal atomic layer deposition of Ru on itself. The slab was cut from the crystal at rev-vdW-DF2's lattice (a = 2.711, c = 4.276 Å), and is 6.4 Å thick, with its lowest 50% of atoms held. In rev-vdW-DF2's tests of this slab with Cl, CO and an adatom, a finer k-mesh than the energies' moved an energy of adsorption by up to 0.01 eV (0.5%), a wider cell (where the site was the same) by 0.01 eV (0.6%), and more held layers by 0.07 eV (3.3%), where the percentages are of those energies' mean size.", "method": "Plane-wave PAW DFT in our DFT code. rev-vdW-DF2 made the structures and vibrations, from starts that learned potentials proposed, and r²SCAN+rVV10, optB88-vdW and RPBE are single points on those structures. optB88-vdW is close kin to rev-vdW-DF2, so their agreement shows little. RPBE has no dispersion, so it binds large fragments too weakly, to the slab and to each other. A star marks what is adsorbed. Energies are electronic, with no zero-point energy unless they say so. PET-MAD ran with D3 dispersion. The slab is Ru100, with its lowest 50 atoms held, in a cell of 1.59 nm² by 25 Å, with a dipole correction. Its k-mesh is 2×2 shifted for structures and 3×3 shifted for energies, which are extrapolated from a Gaussian smearing of 0.2 eV. Each energy had a search for lower electronic states. rev-vdW-DF2's also tested for a magnet, and the other methods have spin only where it found one. In a bond or a structure the slab's atoms are marked (s) and the layer's (l), and z is from the slab's highest atom under the layer alone. Atoms count as bonded within 1.22 times the sum of their covalent radii plus 0.1 Å, and hollows of different stacking aren't told apart. Wavenumbers are with the slab held still, so by the reduced mass the stretch of a bond to one of its atoms is too low, by up to about half where that atom is much the lighter. The layer is held still too, so the stretch of a heavy atom's bond to one of its light atoms can be several times too low. The layer's copies are spectators, and whatever the equation names is added to them. Every structure has that same count, which stay whole on the slab but are arranged anew, and its energy is taken against the layer alone, as its own search arranged it, which needn't be the lowest way. What is added can squeeze the spectators into the rest of a small cell, which can cost more than on a wide face at this coverage. Only a metal atom that is added, bare or in a complex, may bond to spectators, and not if one of its ligands is their like. Any other bond to one counts as another species, and so as another step. Whether such a layer would form, or last at a process's temperature, isn't tested here.", "the_layer_alone_in_rev-vdW-DF2": {"copies_by_their_bonds": {"C to 2 Ru (×4); H to 1 Ru (×4)": 1, "C to 1 Ru (×4); H to 1 Ru (×2)": 1}}, "known_errors": ["Against 9 binding energies of H, O and small molecules on Ru, Rh and Ir, derived from measurements, the mean absolute error was 0.33 eV (29% of the mean size) in rev-vdW-DF2, 0.49 (43%) in r²SCAN+rVV10, 0.33 (29%) in optB88-vdW and 0.29 (25%) in RPBE. In rev-vdW-DF2, all of them were too strong. RPBE's error is mostly that of NH₃ and two alkanes, which it binds too weakly or not at all. In rev-vdW-DF2, 7 differences between them of over 0.2 eV (0.61 on average) were 25% off, and 100% had the right sign. So rev-vdW-DF2 missed our pass mark (0.2 eV and 25%, with differences under 50% off and 85% right in sign). Trends between faces are barely tested. No measured case had a halogen, a precursor or a large ligand, or was on Mo or a compound.", "That check is of clean faces. Among spectators only two values were checked, water's binding among O on Ru and CO's barrier to burning among O on Rh (with 0.44 of a layer, against the measured 0.5), and the mean absolute error was 0.18 eV (20% of the mean size) in rev-vdW-DF2, 0.33 (37%) in r²SCAN+rVV10, 0.18 (21%) in optB88-vdW and 0.27 (30%) in RPBE. These are too few for a pass.", "A lower arrangement may exist. A fragment that is no step's reactant has seldom had such a start.", "Of 161 random states and tops on covered faces, a search twice as long from another seed found one lower by over 0.1 eV for 29 (18%), by 1.12 eV at most, and only a higher one for 25. It found one for 1 of the 2 that had none.", "In 14 random cases with no spin in the narrower cells, VASP's r²SCAN+rVV10 gave the saddles' heights over their two ends within 0.008 eV of this program's on average (1.0% of their mean size), and 0.04 eV at worst."], "search": "The learned potential PET-MAD relaxed 73 starts, and then 32 changes to the lowest. Another learned potential relaxed the lowest again. DFT relaxed 4 of the proposed structures.", "reaction": "HCHO(g) → HCHO*", "its_energy_eV": {"covered": {"rev-vdW-DF2": -1.44, "r²SCAN+rVV10": -1.65, "optB88-vdW": -1.44, "RPBE": -0.57, "range": "1.08 eV, 85% of their mean size (0.21 eV without RPBE)", "signs": "agree"}, "clean": {"rev-vdW-DF2": -1.39, "r²SCAN+rVV10": -1.61, "optB88-vdW": -1.36, "RPBE": -0.59}}, "rise_from_the_clean_face_eV": {"rev-vdW-DF2": -0.04, "r²SCAN+rVV10": -0.04, "optB88-vdW": -0.07, "RPBE": 0.02, "range": "0.09 eV, of values near zero (0.03 eV without RPBE)", "signs": "too near zero to tell"}, "in_rev-vdW-DF2": {"bonded": "C to 1 Ru; O to 2 Ru", "bonded_on_the_clean_face": "C to 1 Ru; O to 2 Ru", "bonds_to_the_slab_Å": {"C1–Ru(s)": [2.13], "O4–Ru(s)": [2.16, 2.18]}, "own_bonds_Å": {"C1–H2": 1.11, "C1–H3": 1.1, "C1–O4": 1.42}, "bader_charge_e": -0.68, "bader_charges_e": {"C1": 0.3, "H2": -0.01, "H3": 0.01, "O4": -0.98}, "work_function_eV": {"the_layer_alone": 3.68, "with_it": 3.66}, "wavenumbers_cm-1": "149 213 244 382 476 593 878 1077 1128 1400 2865 2932", "to_the_nearest_spectators_Å": ["H2–H(l) 2.19", "O4–H(l) 2.43"], "structure_Å": "C1 0.00 0.00 1.51; H2 0.92 0.28 2.06; H3 -0.90 0.32 2.07; O4 -0.03 -1.39 1.26; Ru(s) -0.03 0.86 -0.44; Ru(s) -1.34 -1.52 -0.45; Ru(s) 1.27 -1.53 -0.49; H(l) 2.57 -1.15 1.94; H(l) -0.28 -3.80 1.43"}, "notes": ["Some of the clean face's values are from a cell of another width."], "run_times": ["a search for a fragment's layers with the learned potential PET-MAD (260 atoms): 7,534 s on 16 vCPUs (AMD EPYC).", "anneals by molecular dynamics, and relaxations with a learned potential, and not DFT (140 atoms): 61 s on one shared H100.", "relaxations with a learned potential, and not DFT, 2 runs (140 to 144 atoms): 1 s each on one shared H100.", "rev-vdW-DF2 relaxation of a slab in our DFT code, 9 runs (140 to 144 atoms): 164 to 499 s each on 16 vCPUs (AMD EPYC, Intel Xeon).", "rev-vdW-DF2 single point on a slab in our DFT code, with a search for lower electronic states, 3 runs (140 to 144 atoms): 154 to 2,024 s each on 16 vCPUs (AMD EPYC, Intel Xeon).", "a search for a fragment's poses with the learned potential PET-MAD (104 atoms): 192 s on 16 vCPUs (AMD EPYC).", "a search for a fragment's poses among spectators with the learned potential PET-MAD (144 atoms): 506 s on 16 vCPUs (Intel Xeon).", "r²SCAN+rVV10 single point on a slab in our DFT code, with a search for lower electronic states, 2 runs (140 to 144 atoms): 535 to 619 s each on 16 vCPUs (AMD EPYC).", "optB88-vdW single point on a slab in our DFT code, with a search for lower electronic states, 2 runs (140 to 144 atoms): 148 to 165 s each on 16 vCPUs (AMD EPYC).", "RPBE single point on a slab in our DFT code, with a search for lower electronic states, 2 runs (140 to 144 atoms): 106 to 125 s each on 16 vCPUs (AMD EPYC).", "rev-vdW-DF2 force constants of an adsorbate by finite differences in our DFT code (144 atoms): 1,208 s on 16 vCPUs (Intel Xeon)."]}